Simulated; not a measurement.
{"formula": "Mg3(BO3)2", "space_group": "R-3c", "property": "band gap", "method": {"name": "HSE06, without phonons or spin–orbit coupling, but for the values that name the coupling", "program": "dft", "known_error": "In our tests on crystals other than halides to which it gave 4 to 6 eV, HSE06 missed 14 measured band gaps by 0.4 eV on average, nearly always too narrow, and 28 edges of absorption by as much, either way."}, "structure": {"cell": {"a": 8.016, "c": 10.94}, "sites": [["Mg", "18e", 0.3523, 0, 0.25], ["B", "12c", 0, 0, 0.1207], ["O", "36f", 0.0188, 0.1791, 0.3833]], "relaxed_in": "r²SCAN", "starting_structure": "a guess, made by putting other elements into another crystal's structure, and relaxing or resizing it with learned potentials"}, "values": {"band_gap_eV": 5.95, "gap_type": "direct", "valence_top_at": "Γ", "conduction_bottom_at": "Γ", "least_direct_gap_eV": 5.95, "band_gap_with_spin_orbit_eV": 5.95}, "ground_state": {"method": "r²SCAN", "program": "dft", "energy_above_hull_meV_per_atom": 172, "band_gap_eV": 4.95, "magnetic_order": "none"}, "notes_on_the_results": {"notes": ["Spin–orbit coupling doesn't change the gap in r²SCAN on this structure, and so is taken not to change HSE06's.", "The remaining notes are on the crystal's structure and ground state.", "The crystal lies 172 meV per atom above another structure of this formula, a measured one (COD 9011448) in space group Pnnm."]}, "run_times": {"this_property": ["HSE06 single point (22 atoms, 32 k-points): 8 s on 16 vCPUs (AMD EPYC).", "r²SCAN+SOC single point with band energies (22 atoms, 54 k-points, with a search for the band edges over many further k-points): 10 s on 16 vCPUs (AMD EPYC).", "Together these used 4.8 vCPU-minutes.", "Of these, the runs added for a study of the band edges with spin–orbit coupling (methods run: r²SCAN+SOC) used 2.7 vCPU-minutes.", "A calculation may also rest on runs that weren't added for it."]}}